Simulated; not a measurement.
{"material": "Au₂Al with Pt on 8 of 16 Au sites and Sn on 4 of 8 Al sites", "family": "alloyed compounds of solder joints and wire bonds", "design": {"compound": "Au2Al", "pad_additive": "Pt", "pad_percent": 50, "solder_additive": "Sn", "solder_percent": 50}, "formula": "Au2Pt2AlSn", "started_from": "a structure of the plain compound from a list of calculated crystals, which a learned potential may have relaxed", "space_group_of_that_start": "Pnma", "method": "r²SCAN, at 0 K, with the cell and atoms relaxed and without spin–orbit coupling", "check_against_measurements": {"summary": "For plain compounds the change of volume passed its check against diffraction, where differences between two missed by 1.6 percentage points (root mean square, 106 crystals), or 2.1 for those of Fe and Co (19). So did an additive's effect on it in alloys without Fe or Co, missing by 0.8 in 10 series. The heat was compared with calorimetry on 52 crystals, and on 11 additions, whose effects it missed by 3.7 kJ for each mole of atoms, against a bar of 2.5, and the energy above rivals is unchecked.", "properties": {"change of volume": {"bar": "missed, with an error in an additive's effect of 1.01 percentage points in alloys with Fe or Co, the only ones that missed, against a bar of 1 and 1.7 for predicting no change", "least_change_taken_as_resolved": "2.2 percentage points"}, "heat of reaction": {"bar": "missed, with an error in a change of 11 kJ for each mole of atoms, against a bar of 8 and 27 for predicting no change", "least_change_taken_as_resolved": "11.1 kJ/mol of atoms"}}}, "warnings": "The compound is in the lowest of the ordered structures that were tried, which isn't always the one that is known, and it may form only when hot or under pressure. Most measured compounds of Cu, Ni, Fe and Co give out more heat than is calculated, so a positive heat needn't mean that one doesn't form. The rivals are the elements and a list of binary compounds, calculated in the same way, with no solid solutions or ternary compounds. Phonons aren't tested.", "volume_change_on_forming_from_the_solid_elements_percent": -5.86, "heat_of_formation_kJ_per_mole_of_atoms": -37.25, "energy_above_its_rivals_kJ_per_mole_of_atoms": 19.99, "rivals_lowest_mixture_by_shares_of_the_atoms": {"Au": 0.333, "PtAl": 0.333, "PtSn": 0.333}, "largest_move_of_an_atom_on_relaxing_angstrom": 0.28, "largest_strain_of_the_cells_shape_percent": 2.7, "passes_the_test_of_stability": false, "test_of_stability": "On relaxing, no atom moves by over 0.6 Å and the cell's shape strains by at most 12%. The crystal also lies at most 5 kJ for each mole of atoms above its rivals, or, if the compound without additives already lies above its own rivals, at most 5 kJ more than that.", "volume_cubic_angstrom_per_atom": 17.123, "density_g_per_cm3": 15.028, "structure_before_relaxing": {"cell_angstrom": [[6.9248, 0.0, 0.0], [0.0, 3.2795, 0.0], [0.0, 0.0, 9.0442]], "symbols": ["Al", "Al", "Sn", "Sn", "Au", "Pt", "Pt", "Pt", "Au", "Au", "Pt", "Au"], "fractional_positions": [[0.3688, 0.25, 0.72076], [0.6312, 0.75, 0.27924], [0.1312, 0.75, 0.22076], [0.8688, 0.25, 0.77924], [0.8491, 0.25, 0.07631], [0.41441, 0.25, 0.11626], [0.58559, 0.75, 0.88374], [0.08559, 0.75, 0.61626], [0.3491, 0.25, 0.42369], [0.6509, 0.75, 0.57631], [0.91441, 0.25, 0.38374], [0.1509, 0.75, 0.92369]]}, "structure_after_relaxing": {"cell_angstrom": [[6.9856, 0.0, 0.1156], [0.0, 3.2143, 0.0], [0.1468, 0.0, 9.1535]], "symbols": ["Al", "Al", "Sn", "Sn", "Au", "Pt", "Pt", "Pt", "Au", "Au", "Pt", "Au"], "fractional_positions": [[0.35059, 0.25, 0.72749], [0.64941, 0.75, 0.27251], [0.15177, 0.75, 0.22925], [0.84823, 0.25, 0.77075], [0.84384, 0.25, 0.06978], [0.44955, 0.25, 0.12936], [0.55045, 0.75, 0.87064], [0.09494, 0.75, 0.62097], [0.35177, 0.25, 0.44124], [0.64823, 0.75, 0.55876], [0.90506, 0.25, 0.37903], [0.15616, 0.75, 0.93022]]}, "additives_sites": "One ordered arrangement, the lowest that the learned potential PET-MAD found on relaxing candidates. It also gave the starting volume.", "run_times": ["search of arrangements with the learned potential PET-MAD (24 atoms): 150 s on 16 vCPUs (AMD EPYC).", "r²SCAN relaxation of the cell, 2 runs (12 atoms): 145 to 322 s each on 16 vCPUs (AMD EPYC).", "r²SCAN bands in the DFT code (12 atoms): 36 s on 16 vCPUs (Intel Xeon)."]}